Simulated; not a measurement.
{"formula": "In7GaBi2", "space_group": "C2/c", "property": "orbital make-up of the electronic states", "method": {"name": "r²SCAN+rVV10, with Löwdin's projections of the states", "program": "our DFT code", "known_error": "In our tests on 61 crystals, our DFT code and VASP agreed within 0.05 eV on a centre and 1 point on a share nine times in ten, but another choice of orbitals often changes a share by 10 to 60% of itself, and typically moves a centre by 0.1 eV, or by 0.3 for an early metal's d and 0.7 for a metal's p."}, "notes": ["Our DFT code projects the states on free atoms' orbitals, made orthogonal by Löwdin's method, and our own script averages over energy, so counts and shares are approximate.", "A shell's centre is the mean energy of the middle 80% of its filled states, over all its element's atoms, and its marks are the means around their 10% and 90% points. Its count includes its share of the bonds, so a formally empty shell has one too.", "Energies are from the Fermi level, and states are counted down to −17 eV. A shell may have gaps between its marks, so its centre is a mean and needn't be a level. Weight in a distant band can pull a mark far out, and the centre too.", "Densities of states are of both spins, and are converged to about 5%, except beside narrow peaks and in dips. Those at the Fermi level are averaged over about 0.1 eV, so beside a steep edge they take in its tail.", "The rest of the states lies in shells that aren't named, such as most elements' outer s, or in no orbital, as between the atoms.", "These states are calculated without spin–orbit coupling, which would split Bi 6p and In 5p."], "values": {"filled_shells": {"In 5s": {"electrons_per_atom": 1.3, "centre_eV": -4.66, "lower_mark_eV": -8.2, "upper_mark_eV": -1.1}, "In 5p": {"electrons_per_atom": 1.7, "centre_eV": null, "lower_mark_eV": null, "upper_mark_eV": -0.6}, "Ga 4s": {"electrons_per_atom": 1.2, "centre_eV": -6.09, "lower_mark_eV": -9.0, "upper_mark_eV": -1.4}, "Ga 4p": {"electrons_per_atom": 2.2, "centre_eV": -3.69, "lower_mark_eV": -7.3, "upper_mark_eV": -0.7}, "Bi 6s": {"electrons_per_atom": 1.7, "centre_eV": -10.67, "lower_mark_eV": -11.8, "upper_mark_eV": -4.5}, "Bi 6p": {"electrons_per_atom": 3.1, "centre_eV": -2.74, "lower_mark_eV": -6.4, "upper_mark_eV": -0.6}}, "states_at_the_fermi_level_per_eV_per_atom": 0.4, "mean_states_per_eV_per_atom_in_ranges_from_the_fermi_level": {"−1.5 to 0 eV": 0.47, "−0.3 to 0 eV": 0.43, "0 to 0.3 eV": 0.39, "0 to 1.5 eV": 0.45}, "shares_at_the_fermi_level_percent": {"In 5p": 45, "Bi 6p": 21, "In 5s": 20, "Ga 4p": 7, "Bi 6s": 2, "Ga 4s": 2, "the rest": 2}, "states_at_the_fermi_level_per_eV_per_atom_of_its_element": {"In 5s": 0.11, "In 5p": 0.26, "Ga 4s": 0.086, "Ga 4p": 0.3, "Bi 6s": 0.045, "Bi 6p": 0.43}}, "structure": {"cell": {"a": 15.545, "b": 9.112, "c": 9.865, "beta": 128.89}, "sites": [["In", "4e", 0, 0.0099, 0.25], ["In", "8f", 0.0916, 0.3616, 0.0943], ["In", "8f", 0.1457, 0.2678, 0.8164], ["In", "8f", 0.1486, 0.2797, 0.4829], ["Ga", "4e", 0, 0.5043, 0.25], ["Bi", "8f", 0.1744, 0.0303, 0.1712]], "relaxed_in": "r²SCAN+rVV10", "starting_structure": "a calculated one from the Alexandria database"}, "ground_state": {"method": "r²SCAN+rVV10", "program": "our DFT code", "energy_above_hull_meV_per_atom": 44, "magnetic_order": "none"}, "notes_on_the_results": {"notes": ["Part of In 5p lies far down, among the s bands, which pull its lower mark down to −9.5 eV, and can pull its centre too, which comes out at −3.59 eV, so neither is given as a value.", "Within 1.5 eV of the Fermi level the density of states, per eV and atom and averaged over about 0.1 eV, is highest (0.51) at +1.05 eV. Within 1.5 eV of the Fermi level it is lowest (0.38) at +0.15 eV."]}, "run_times": {"this_property": ["Our DFT code, r²SCAN+rVV10 single point with density of states (20 atoms, 6×6×6 k-mesh, 10×10×10 k-mesh for the density of states): 4.9 min on 16 vCPUs (Intel Xeon)."]}}